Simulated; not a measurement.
{"formula": "CuPdBr6", "space_group": "C2/m", "property": "relaxed structure and formation energy", "method": {"name": "r²SCAN+rVV10", "program": "dft", "known_error": "On crystals of molecules or chains in our tests, it missed measured formation enthalpies by 0.07 eV per atom and volumes by 3% on average. Its competing phases and elements may have used any of our builds. Put on one zero, their energies agreed within 0.13 meV per atom in nine of ten, but about one magnetic run in fifty ended in another state."}, "notes": ["The hull is built from a list of measured and predicted phases of these elements, in the same method. Most of those were relaxed by a learned potential and then loosely by DFT, which in a few left the potential's cell as it was.", "In our tests the cohesive energies of 22 transition metals missed by 0.4 eV per atom on average, and a compound carries its elements' errors in proportion.", "A label such as Br1 counts that element's sites, in the structure's order.", "The formation energy is relative to fcc Cu, fcc Pd (ferromagnetic in r²SCAN+rVV10, unlike the real metal; the moments lower that metal by about 10 meV per Pd atom) and solid Br₂.", "Our list of phases has no other structure of this formula, so none was compared.", "r²SCAN binds monovalent Cu in halides too weakly against divalent Cu and the metal, by 0.3 to 0.5 eV for each Cu atom in our tests against measurement. So it makes the real CuCl, CuBr and CuI unstable, and halides with less Cu too stable.", "Its gap is called direct or indirect in the zone of the magnetic cell, which is twice as large as the crystal's primitive cell and folds its bands.", "Without a U, the gap in r²SCAN+rVV10 of a compound with moments on an open d shell can be several times too narrow.", "r²SCAN+rVV10 can choose the wrong magnetic order, or give one to a crystal that really has none."], "caution": "Some of these results are doubtful; see the notes after them.", "values": {"formation_energy_eV_per_atom": -0.3, "energy_above_hull_meV_per_atom": 33, "cohesive_energy_eV_per_atom": 2.48, "band_gap_eV": 0.62, "gap_is_direct": false, "least_direct_gap_eV": 0.66, "density_g_per_cm3": 4.96, "volume_Å3_per_atom": 27.15, "magnetic_order": "antiferromagnetic", "kind_of_order_is_decided_in_this_method": true, "net_moment_μB_per_formula_unit": 0.0, "dimensions_of_bonding": 1, "is_polar": false, "nearest_neighbours_Å": {"Cu–Br": 2.44, "Pd–Br": 2.48}, "neighbours": {"Cu": "6 Br (4 at 2.44 and 2 at 2.91 Å) [CuBr₆ octahedron, uneven bonds, angles 81 to 99°]", "Pd": "6 Br (4 at 2.48 and 2 at 2.51 Å) [PdBr₆ octahedron, angles 86 to 94°]", "Br1": "1 Pd at 2.51 Å and 1 Cu at 2.91 Å (Pd–Br–Cu 71°)", "Br2": "1 Cu at 2.44 Å and 1 Pd at 2.48 Å (Cu–Br–Pd 80°)"}, "shortest_distances_of_other_pairs_Å": {"Cu–Pd": 3.16}, "lowest_mixture_of_other_formulas": [{"formula": "PdBr3", "space_group": "C2/c", "share_of_atoms": 0.5, "formation_energy_eV_per_atom": -0.351, "structure_is_by_analogy": true}, {"formula": "CuBr2", "space_group": "C2/m", "share_of_atoms": 0.375, "formation_energy_eV_per_atom": -0.422, "structure_is_from": "the Materials Project"}, {"formula": "Br2", "share_of_atoms": 0.125}], "energy_above_that_mixture_meV_per_atom": 33}, "structure": {"cell": {"a": 6.557, "b": 10.718, "c": 6.325, "beta": 102.2}, "sites": [["Cu", "2a", 0, 0, 0], ["Pd", "2c", 0, 0, 0.5], ["Br", "4i", 0.3404, 0, 0.7703], ["Br", "8j", 0.1308, 0.1575, 0.2735]], "relaxed_in": "r²SCAN+rVV10", "before_relaxation": {"source": "a calculated one from the Alexandria database", "space_group": "C2/m", "cell": {"a": 8.645, "b": 10.146, "c": 7.114, "beta": 120.19}, "sites": [["Cu", "2a", 0, 0, 0], ["Pd", "2c", 0, 0, 0.5], ["Br", "4i", 0.3358, 0, 0.7675], ["Br", "8j", 0.043, 0.166, 0.2678]]}}, "notes_on_the_results": {"notes": ["DFT reaches this structure both by itself and after a learned potential has taken the relaxation's first steps. No distortion of lower symmetry was looked for, except any that an order of spins or orbitals brings, so the crystal may be unstable against one.", "The crystal's relaxation moved far from the starting structure.", "Through its 6 Br, Cu shares faces with 2 Pd. Through its 6 Br, Pd shares faces with 2 Cu.", "The strongest bonds, judged by their lengths, form chains, and the shortest contact between those is Br–Br at 3.20 Å."]}, "run_times": {"relaxation_and_ground_state": ["The learned potential PET-MAD, first guess at the structure, which DFT may not use (8 atoms): 13 s on 4 vCPUs (AMD EPYC).", "r²SCAN+rVV10 single point, 8 runs (8 atoms): from 5 s (60 k-points, light settings) to 18 s (84 k-points, spin-polarised, light settings) on 4 vCPUs, summing to 95 s.", "r²SCAN+rVV10 single point, 10 runs (spin-polarised): from 8 s (16 atoms, 32 k-points, light settings) to 18 s (16 atoms, 40 k-points, light settings) on 16 vCPUs (Intel Xeon), summing to 2.1 min.", "r²SCAN+rVV10 relaxation, 6 runs (spin-polarised): from 6 s (8 atoms, 45 k-points, 2 steps) to 53 s (16 atoms, 96 k-points, 5 steps) on 16 vCPUs (Intel Xeon), summing to 2.2 min.", "r²SCAN+rVV10 single point with band energies, 3 runs (16 atoms, 96 k-points, spin-polarised): from 27 s (bands at 30 k-points) to 66 s (bands at 109 k-points) on 16 vCPUs (Intel Xeon), summing to 2.2 min.", "Together these used 1.8 vCPU-hours."]}}